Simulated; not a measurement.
{"formula": "RuSbO4", "space_group": "I4_1md", "property": "electronic permittivity and Born charges", "method": {"name": "HSE06 perturbation theory, with the ions held, on the structure from r²SCAN, in its magnetic order", "program": "dft", "known_error": "In our tests of HSE06 on 15 magnetic insulators, beside four in which it gave no value or didn't finish, the electronic permittivity was typically 6% from the measured one, and no crystal's mean error was much over 10%, except in two compounds of Eu, whose values were 20 and 51% too high, but no tested crystal had a moment on a 4d or 5d metal."}, "notes": ["The indices and the reflectance, at normal incidence, hold well below the gap and above the vibrations, and the polarisability is by Clausius and Mossotti's relation. A single permittivity is a mean over directions, and the single index and the reflectance follow from the mean electronic permittivity. The principal indices are listed lowest first, and the birefringence is their spread.", "Tensors have x along a and y in the plane of a and b, and a Born tensor is that of the atom at its site's listed position, with a row for each direction of the field. An element's sites are numbered in the structure's order.", "The structure's stability wasn't tested in HSE06.", "The values leave out spin–orbit coupling.", "The remaining notes are on the crystal's structure and ground state.", "The magnetic orders were compared without spin–orbit coupling, which is strong on Ru, and can change which is lowest.", "r²SCAN can choose the wrong magnetic order, or give one to a crystal that really has none."], "caution": "Some of these results are doubtful; see the notes after them.", "structure": {"cell": {"a": 6.551, "c": 6.303}, "sites": [["Ru", "4a", 0, 0, 0], ["Sb", "4a", 0, 0, 0.4913], ["O", "8b", 0, 0.1923, 0.7377], ["O", "8b", 0, 0.1953, 0.248]], "relaxed_in": "r²SCAN", "starting_structure": "a calculated one from the Alexandria database"}, "values": {"electronic_permittivity": 5.93, "refractive_index": 2.44, "principal_refractive_indices": [2.38, 2.38, 2.545], "birefringence": 0.165, "reflectance_below_the_gap": 0.175, "electronic_polarisability_Å3_per_formula_unit": 10.0, "electronic_permittivity_tensor": [[5.66, 0, 0], [0, 5.66, 0], [0, 0, 6.48]], "born_charges_e": [{"site": "Ru", "mean": 2.69, "tensor": [[4.1, 0, 0], [0, 1.72, 0], [0, 0, 2.24]]}, {"site": "Sb", "mean": 5.09, "tensor": [[5.68, 0, 0], [0, 4.54, 0], [0, 0, 5.06]]}, {"site": "O1", "mean": -2.1, "tensor": [[-1.15, 0, 0], [0, -2.8, 0.01], [0, 0.27, -2.34]]}, {"site": "O2", "mean": -1.79, "tensor": [[-0.98, 0, 0], [0, -3.07, -0.23], [0, -0.38, -1.31]]}]}, "ground_state": {"method": "r²SCAN", "program": "dft", "energy_above_hull_meV_per_atom": 0, "magnetic_order": "antiferromagnetic"}, "notes_on_the_results": {"notes": ["Where the gap without exact exchange is narrow or closed, as it is here, HSE06's electronic permittivity can be far off.", "The remaining notes are on the crystal's structure and ground state.", "Without a U, the gap in r²SCAN of a compound with moments on an open d shell can be several times too narrow."]}, "run_times": {"this_property": ["HSE06 single point (12 atoms, 4×4×4 k-mesh, spin-polarised): 37 s on 16 vCPUs (Intel Xeon).", "HSE06 DFPT permittivity and Born charges with their ground state (12 atoms, 4×4×4 k-mesh, further k-points of its own for the field's response, spin-polarised): 2.1 min on 32 vCPUs (AMD EPYC).", "Together these used 78 vCPU-minutes."]}}